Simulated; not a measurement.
{"formula": "Y3Ag3TiSe8", "space_group": "R-3m", "property": "lattice thermal conductivity", "of": {"temperature_K": 300}, "method": {"name": "harmonic phonons by finite displacements in r²SCAN+rVV10", "program": "Our DFT code for the forces and phonopy 4.13 for the interpolation, with our own scripts for the force constants and sums", "known_error": "In our tests of r²SCAN, 11 of 136 crystals with a measured structure had an imaginary mode, and in 7 crystals whose lowest mode was at 20i to 73i cm⁻¹, VASP's lay within 9 cm⁻¹ of it."}, "notes": ["The remaining notes are on the crystal's structure and ground state.", "r²SCAN+rVV10 puts Cu's and Ag's filled d levels too high, so such a compound's gap is typically 0.6 to 1.1 eV too narrow, and can close."], "caution": "Some of these results are doubtful; see the notes after them.", "structure": {"cell": {"a": 8.063, "c": 19.621}, "sites": [["Ag", "9d", 0.5, 0, 0.5], ["Y", "9e", 0.5, 0, 0], ["Ti", "3a", 0, 0, 0], ["Se", "6c", 0, 0, 0.2502], ["Se", "18h", 0.1537, 0.8463, 0.0767]], "relaxed_in": "r²SCAN+rVV10", "starting_structure": "a calculated one from the Alexandria database"}, "values": {"conductivity_W_per_m_K": null}, "ground_state": {"method": "r²SCAN+rVV10", "program": "our DFT code", "energy_above_hull_meV_per_atom": 77, "magnetic_order": "none"}, "notes_on_the_results": {"notes": ["No conductivity was calculated, since the Boltzmann equation needs every phonon to be real.", "There are imaginary modes at 1 of the 4 wavevectors that were calculated. The lowest calculated mode is 18i cm⁻¹ at Γ. It has 53% of its kinetic energy on Ag, 24% on Y and 22% on Se. Ag moves furthest. So the crystal would probably distort at 0 K, unless zero-point motion prevents it. Heat can make such a structure stable, which harmonic phonons can't show."]}, "run_times": {"this_property": ["Our DFT code, r²SCAN+rVV10 single point, 50 runs: from 14 s (15 atoms, 6×6×6 k-mesh) to 5.4 min (30 atoms, 108 k-points) on 16 vCPUs, summing to 68 min.", "Our DFT code, r²SCAN DFPT permittivity and Born charges with their ground state (15 atoms, 5×5×5 k-mesh, further k-points of its own for the field's response): 99 s on 16 vCPUs (AMD EPYC).", "phonopy, phonon spectrum and thermal properties from given force constants (15 atoms): 3 s on 4 vCPUs (AMD EPYC).", "phonopy, phonon density of states from given force constants (15 atoms): 2 s on 4 vCPUs (AMD EPYC).", "Together these used 19 vCPU-hours."]}}